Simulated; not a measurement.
{"title": "Selective deposition: Mo(NtBu)₂(NMe₂)₂ [bis(tert-butylimido)bis(dimethylamido)molybdenum] on a layer of the inhibitor hexyne [3-hexyne] on bare TiN(100)", "layer": {"each_molecule_binds_by": "hexyne → C₆H₉* + ½ H₂", "molecules_in_the_full_cell": 5, "molecules_per_nm2": 2.8, "note": "The layer is taken as given here, whether or not it would form and last at a process's temperature."}, "notation": "A star marks what is bound to the surface, and an inhibitor's group is written as its formula in square brackets.", "series": [{"series": "Selective deposition: Mo(NtBu)₂(NMe₂)₂ [bis(tert-butylimido)bis(dimethylamido)molybdenum] on a layer of hexyne [3-hexyne] on each surface", "what_changes": "the surface"}, {"series": "Selective deposition: each precursor on a layer of hexyne [3-hexyne] on bare TiN(100)", "what_changes": "the precursor"}, {"series": "Selective deposition: Mo(NtBu)₂(NMe₂)₂ [bis(tert-butylimido)bis(dimethylamido)molybdenum] on a layer of each inhibitor on bare TiN(100)", "what_changes": "the inhibitor"}], "method": {"slab": "The slab was cut from the bulk crystal, with 4 atomic layers. The lowest 2 are held at the bulk's places. Its pattern was then repeated in a wider cell. Learned potentials proposed the layer's packing. For this record DFT relaxed all but the 80 held atoms of the slab's 235 (Ti₈₀C₃₀H₄₅N₈₀), in a periodic cell of 13.36 by 13.36 Å at 90° (1.78 nm²) that is 30 Å high. Those atoms and that height are the full layer's.", "dft": "Plane-wave PAW DFT, with a cutoff of 510 eV (around which the plane waves fade out), a 2×2 mesh of k-points shifted from Γ by 0.5 and 0.5 of a step, Gaussian smearing of 0.2 eV and a dipole correction. Each gas is one molecule in a box, at the same cutoff. Structures were converged on r²SCAN+rVV10's own forces, to 0.05 eV/Å, or at worst 0.1, unless a doubt says otherwise, by our optimiser, in which a learned potential only chooses the next point. Each energy is then a single point with a search for lower electronic states, magnetic ones included. The values in optB88-vdW and rev-vdW-DF2 are such single points on r²SCAN+rVV10's structures, and not those methods' own minima or saddles.", "search": "The structures were proposed by the potential PET-MAD (PET-MAD-S 1.6, learned from r²SCAN without spin), with D3(BJ) added. For binding, the whole precursor was dropped on the layer from up to 40 starts, and the lowest were briefly annealed with the layer. A reaction's own start counts as bound too, unless the potential's way in to it has a hump that would hinder it. A lower start behind such a hump is noted, or listed as a reaction if it binds by over 1.8 eV. Each search's energies count from the lowest, in DFT, of a few forms of the layer alone, among them any lower one that it had itself made. These reactions were searched, unless a note says otherwise: the sort that is fastest on the clean face and up to two others, at the roomiest places that the layer leaves, and the likeliest of a few sorts of attack on the inhibitor. For each, the precursor was lowered into the layer from up to 40 starts, held with its bonds half made, and annealed. The lowest structures were climbed to saddles, or scanned along those bonds. Where the top was low, the precursor was also drawn back out by stages, to look for a higher point on its way in. DFT then converged the best path's top and its products, but didn't follow the path between them. A saddle has a negative curvature in DFT along the reacting bonds, and may have soft unstable motions besides. Where none was reached, the top is a structure that springs held, without the springs' energy, which can lie above or below the true saddle. Where the way in has a top too, the values are for the one whose free energy at 500 K is estimated to be higher, and each rate takes whichever is higher by its own method and temperature. A second learned potential also annealed some of the best structures, and its structure is used where DFT found that clearly lower. A lower pose or path, or another reaction altogether, may exist.", "warnings": "The optimiser's points go through the program's interface for dynamics, which can warn of a trajectory's energy whenever the search jumps to an unrelated structure. A real change of electronic state at a given structure shows against its single point, and is then listed as a doubt.", "states": "All of these are r²SCAN+rVV10's, unless a key names another method. An atom's number is its place in the cell, and a bonded neighbour is any atom within about 1.3 times the sum of the covalent radii, which at a saddle can be a mere contact. Energies count from the surface before the step, with any arriving gas far away. Atoms' moments are Hirshfeld's. The dipole is the whole cell's, and is positive where its positive end is on top. The room above a site is the mean distance to the inhibitors' nearest heavy atom from points 1.5, 3 and 4.5 Å above it, each counted up to 6 Å. Positions are those of the precursor and the atoms that hold it, with the vacuum along +z.", "rates": "Rates are by transition-state theory, from each named method's energies on r²SCAN+rVV10's structures, with a value for each temperature. The spread is the range of the methods' logarithms. rev-vdW-DF2 and optB88-vdW are close kin, so their agreement shows little. Gases are ideal, with their translation, rigid rotation, symmetry number and spin. Estimated vibrations come from a rule of ours, which turns a gas's rigid motions into soft vibrations and is fitted to calculated ones, so their prefactors are only typical ones. On 919 calculated states, most of them outside that fit, it misses the free energy's thermal part by 12% on average (about 13-fold in a rate at 280 °C), and by far more with bulky ligands, so it's shifted to match a like calculated state where there is one. For a bulky precursor that is bonded or reacting on an insulator's layer, that shift instead comes from fits of ours to how tightly its structure is held, made on about 4,000 calculated states. With each face left out in turn, they miss those states' thermal part by 5% on average (about threefold in a rate at 250 °C). They're less sure in the most crowded states, and at a top that is no saddle. On a conductor's layer the same fits are used, and are less sure, since they were made on insulators. They're corrected there by half of their mean miss on the clean face, for that precursor or else for others. Every site is taken to cover 0.2 nm², to match the calculated one, to ignore its neighbours and to trap each molecule that strikes it while it's empty. Desorption follows from that by detailed balance. “At once” marks a constant over kT/h, about 10¹³ s⁻¹, where this theory fails and no spread is given. A reaction's rate is how fast an unreacted site is converted for good, if that were its only reaction. A product can fall back until its by-product leaves, or until a further step uses it up, which is assumed to take a second. Only the time that a site spends unreacted is counted, so a rate can exceed that step's. The rate includes the wait for a molecule, so it can't exceed the collisions, and methods that all reach that limit may still differ on the barrier. Tunnelling, other conformers and a weakly bound molecule's free gliding are left out, so the spread isn't the whole error. These are single steps on an ideal face, and not rates of growth."}, "known_errors": ["This method's transition states missed our check against measurements: r²SCAN+rVV10 put 18 of 19, mostly of small molecules on silicon and metals, lower against the gas than experiments do, and was off by 0.38 eV on average (76% of their mean size, or 3.7 decades in a rate at 250 °C), and rev-vdW-DF2 by 0.30 eV (59%). A second check judged r²SCAN+rVV10's mean errors by pass marks that we fixed beforehand. Its measurements are mostly of small molecules, and its desorptions mostly of weakly bound ones, near 200 K. The 55 free-energy barriers to desorption from metals were 22% off, mostly too high, which passes, but is no better than guessing one value for all (rev-vdW-DF2 was 30% off, mostly too low, and misses). Without Au and Ag r²SCAN+rVV10's error is 32%, which would miss. The 31 on bare oxides and graphite were 18% off, which passes (rev-vdW-DF2 was 29% off, and misses). The 20 prefactors of desorption were 1.5 decades off, mostly too high, which only just passes, but is no better than guessing one value for all. The 16 free-energy barriers to a first reaction on metals were 26% off, mostly too low, which misses (rev-vdW-DF2 was 26% off, mostly too low, and misses). The 14 free-energy barriers to a layer's decomposition on metals were 51% off, mostly too high, which misses, and is no better than guessing one value for all (rev-vdW-DF2 was 50% off, and misses). The worst was four times too high, in a perfect layer that left its fragments no free site, and 3 more layers gave no value. The 10 chances that a precursor reacts at a collision were 4.2 decades off, too high in 8, which misses, and is no better than guessing one value for all (rev-vdW-DF2 was 4.0 decades off, too high in 8, and misses). About half of those references are our estimates from the dose that saturates a face, whereas the calculation is for its best site. The 12 chances that H₂ or CH₄ reacts at a collision with a metal were 1.6 decades off, too high in 12, which passes (rev-vdW-DF2 was 1.0 decades off, too high in 10, and passes). The 43 full layers' densities were 27% off, which misses. On metals the outcome was right for 42 of 43 molecules that react on heating, and 18 of 27 that leave whole, which misses. Another 5 of its slowest cases hadn't ended. No rate was checked for a precursor of Mo, Ru or Hf, on a native oxide, or for any precursor on a layer.", "The layer is one packing in a small periodic cell, on an ideal slab, and a missing molecule repeats in every cell. A real layer has a range of gaps, and boundaries and dirt, and can spread aside to make room. A co-reactant can also change it, as by hydrolysing a silane's remaining ligands. So these numbers don't say whether a real film grows. No barrier in a layer has been checked against a measurement.", "Forty cases on layers were searched again, from another seed and with twice the effort. In r²SCAN+rVV10, 76 bound states moved by 0.06 eV on average (5% of the binding), and three were lower by 0.2 to 0.9 eV. 126 reactions' tops moved by 0.15 eV (13% of their mean distance from the gas's level): 12 were lower by 0.2 to 1.3 eV, and 14 higher by 0.2 to 1.0. So the fastest rate at 250 °C moved over a hundredfold on 17 of 75 faces. Both searches share their potentials and their rules for sites, and can miss the same path.", "Outside the rates, energies are electronic ones, extrapolated to no smearing, with no zero-point, thermal or entropy terms and no spin–orbit coupling. They hold for this slab and coverage, and the slab's size wasn't varied for this case.", "These are calculated steps on ideal slabs, and no forecast of whether or where a film grows, even where the methods agree. A rule that we built on such steps called 22 of 50 published cases of selective deposition rightly (44%), where always saying “no selectivity” gets 25."], "on_the_full_layer": {"the_layer_alone": {"room_above_the_roomiest_site_Å": 3.0, "work_function_eV": 3.19, "dipole_e_Å": -0.67}, "binding": {"doubts": ["Some of these results are doubtful; see the notes after them."], "value": {"quantity": "adsorption energy of the whole precursor, which is negative where it binds", "eV": {"r²SCAN+rVV10": -0.78, "optB88-vdW": -0.98, "rev-vdW-DF2": -0.61}, "agreement": "The slab's 3 methods with dispersion agree on the sign, and span 0.37 eV, or 47% of r²SCAN+rVV10's value."}, "held_by": "no bond or hydrogen bond, going by distances", "shortest_distances_Å": {"its H to an inhibitor's H": 2.05}, "height_of_its_Mo_above_the_undisturbed_layer's_highest_heavy_atom_Å": 2.1, "bader_charge_of_the_bound_molecule_e": 0.01, "notes": ["optB88-vdW's values are less sure, since the program warned of the bound precursor (density in vacuum).", "rev-vdW-DF2's values are less sure, since the program warned of the bound precursor (density in vacuum)."], "notes_on_the_results": {"doubts": ["The program warned of the electronic state or energy of the bound precursor (density in vacuum)."]}}, "reactions": [{"sort": "scission of its Mo–NMe₂ bond", "equation": "Mo(NtBu)₂(NMe₂)₂ → Mo(NtBu)₂(NMe₂)* + NMe₂*", "outcome": "DFT converged a saddle.", "doubts": ["Some of these results are doubtful; see the notes after them."], "values": [{"quantity": "energy of the saddle, from the layer and the gas apart", "eV": {"r²SCAN+rVV10": 1.44, "optB88-vdW": 1.36, "rev-vdW-DF2": 1.85}, "agreement": "The slab's 3 methods with dispersion agree on the sign, and span 0.49 eV, or 34% of r²SCAN+rVV10's value."}, {"quantity": "barrier, from the bound precursor to the saddle", "eV": {"r²SCAN+rVV10": 2.22, "optB88-vdW": 2.34, "rev-vdW-DF2": 2.46}, "agreement": "The slab's 3 methods with dispersion span 0.24 eV, or 11% of r²SCAN+rVV10's value."}, {"quantity": "that top less the same reaction's on the clean face, each from its own reactants apart, in its own cell and at its own best site, which needn't be the same one", "eV": {"r²SCAN+rVV10": 4.46, "optB88-vdW": 3.98, "rev-vdW-DF2": 4.02}, "agreement": "The slab's 3 methods with dispersion agree on the sign, and span 0.48 eV, or 11% of r²SCAN+rVV10's value."}, {"quantity": "reaction energy with all the products on the surface, from the layer and the gas apart", "eV": {"r²SCAN+rVV10": 0.34, "optB88-vdW": 0.2, "rev-vdW-DF2": 0.72}, "agreement": "The slab's 3 methods with dispersion agree on the sign, and span 0.52 eV, or 153% of r²SCAN+rVV10's value."}], "states": [{"state": "the reaction's top", "energy_eV": 1.44, "lengths_Å": {"Mo236–N266": 3.15, "N266–Ti132": 2.14}, "height_of_its_Mo_above_the_undisturbed_layer's_highest_heavy_atom_Å": 0.3, "bonded_neighbours_Å": {"Ti132": "N155 2.09, N149 2.11, N266 2.14, N150 2.14, N156 2.15, N112 2.25", "Mo236": "N241 1.75, N255 1.75, N275 1.95", "N266": "C267 1.45, C265 1.46, Ti132 2.14"}, "bader_charges_e": {"Ti132": 1.98, "Mo236": 1.96, "N266": -1.15}, "moments_muB": {"cell": 0.72, "Ti132": 0.04, "Mo236": 0.55, "N266": 0.01}, "work_function_eV": 2.91, "dipole_e_Å": -0.4}, {"state": "the products on the surface", "energy_eV": 0.34, "lengths_Å": {"Mo236–N266": 5.26, "N266–Ti132": 1.95}, "height_of_its_Mo_above_the_undisturbed_layer's_highest_heavy_atom_Å": 1.4, "bonded_neighbours_Å": {"Ti132": "N266 1.95, N156 2.11, N150 2.12, N155 2.15, N149 2.15, N112 2.32", "Mo236": "N241 1.76, N255 1.76, N275 1.96", "N266": "C265 1.44, C267 1.44, Ti132 1.95"}, "bader_charges_e": {"Ti132": 2.01, "Mo236": 1.86, "N266": -1.19}, "moments_muB": {"cell": -0.99, "Ti132": 0.0, "Mo236": -0.9, "N266": 0.0}, "work_function_eV": 3.18, "dipole_e_Å": -0.66}], "positions_Å": {"the reaction's top": "N112 10.69 12.03 10.28; Ti132 10.68 12.01 12.53; N149 8.69 12.68 12.37; N150 11.35 14.03 12.36; N155 10.03 10.02 12.34; N156 12.71 11.35 12.30; Mo236 9.96 11.66 17.54; C237 11.77 12.83 20.68; C238 12.39 12.56 19.31; C239 13.21 13.77 18.87; C240 13.28 11.32 19.36; N241 11.33 12.38 18.35; H242 11.10 12.02 20.97; H243 12.55 12.93 21.44; H244 11.19 13.76 20.67; H245 12.57 14.65 18.80; H246 13.66 13.60 17.89; H247 14.01 13.97 19.59; H248 14.16 11.51 19.98; H249 12.74 10.47 19.79; H250 13.60 11.04 18.36; C251 10.03 9.16 20.27; C252 9.99 8.79 18.78; C253 8.83 7.80 18.55; C254 11.32 8.15 18.35; N255 9.77 9.98 18.00; H256 9.10 9.64 20.56; H257 10.85 9.86 20.46; H258 10.18 8.27 20.88; H259 8.75 7.52 17.50; H260 7.89 8.25 18.87; H261 9.00 6.90 19.14; H262 11.30 7.93 17.28; H263 12.15 8.83 18.54; H264 11.49 7.21 18.88; C265 11.74 10.65 15.06; N266 11.13 11.90 14.61; C267 12.04 12.97 14.96; H268 11.98 10.66 16.14; H269 12.70 10.46 14.56; H270 11.08 9.81 14.90; H271 12.31 12.96 16.02; H272 13.03 12.84 14.43; H273 11.64 13.94 14.71; C274 8.42 13.72 19.16; N275 8.41 12.58 18.27; C276 7.17 11.84 18.35; H277 7.61 14.41 18.91; H278 8.27 13.40 20.20; H279 9.37 14.25 19.09; H280 7.12 11.09 17.56; H281 7.06 11.33 19.32; H282 6.31 12.52 18.23"}, "notes_on_the_results": {"doubts": ["Its saddle wasn't followed down to the reactants and the products.", "Its product has a MoC₁₀H₂₄N₃ with no bond to the face or the layer. Whether that would stay wasn't calculated.", "The search moved inhibitors by up to 2.2 Å across the face, and the energies include that. No barrier to those moves was calculated, so the layer may block more than this shows.", "The single point of the reaction's top lies 0.12 eV below the run that made its structure, so the two are probably in different electronic states.", "Bonds that the equation doesn't show have changed in the products on the surface (Ti127–C165 parted), and its energy includes that."]}}], "not_searched": ["No attack on the inhibitor was searched, since none of the usual sorts suits it and this precursor.", "The clean face's reaction Mo(NtBu)₂(NMe₂)₂ → C₁₂H₂₉MoN₄* + H*, by C–H scission, with the H going to the face's N wasn't searched here."], "rates": {"celsius": [150, 250, 350], "gas_pressure_Pa": 10, "log10_collisions_with_a_site_per_second": [4.2, 4.1, 4.1], "the_whole_molecule": {"vibrations": "estimated", "entropy_of_adsorption_J_per_mol_K_at_250_C_and_1_bar": -226, "desorption": {"log10_rate_constant_per_second": {"r²SCAN+rVV10": [11.7, "at once", "at once"], "rev-vdW-DF2": ["at once", "at once", "at once"], "optB88-vdW": [9.4, 11.4, 12.7]}}, "log10_share_of_sites_taken_if_it_did_not_react": {"r²SCAN+rVV10": [-7.6, -9.2, -10.2], "rev-vdW-DF2": [-9.6, -10.8, -11.6], "optB88-vdW": [-5.2, -7.3, -8.6], "spread": [4.4, 3.5, 3.0]}}, "reactions": [{"equation": "Mo(NtBu)₂(NMe₂)₂ → Mo(NtBu)₂(NMe₂)* + NMe₂*", "note": "By r²SCAN+rVV10 at 350 °C its product mostly falls back, so its rate rests on the assumed further step, and would be higher if that is quicker.", "vibrations": "estimated", "over_its_transition_state_from_the_bound_molecule": {"log10_prefactor_per_second_at_250_C": 10.6, "arrhenius_activation_energy_eV_at_250_C": {"r²SCAN+rVV10": 2.12, "rev-vdW-DF2": 2.36, "optB88-vdW": 2.24}, "log10_rate_constant_per_second": {"r²SCAN+rVV10": [-14.6, -9.8, -6.5], "rev-vdW-DF2": [-17.5, -12.1, -8.4], "optB88-vdW": [-16.0, -11.0, -7.5], "spread": [2.9, 2.3, 1.9]}}, "log10_reverse_rate_constant_per_second": {"r²SCAN+rVV10": [-2.5, 0.1, 1.9], "rev-vdW-DF2": [-2.9, -0.2, 1.6], "optB88-vdW": [-3.3, -0.5, 1.3], "spread": [0.8, 0.6, 0.6]}, "log10_rate_of_first_reaching_its_product_per_site_per_second": {"r²SCAN+rVV10": [-22.2, -18.9, -16.7], "rev-vdW-DF2": [-27.0, -22.9, -20.0], "optB88-vdW": [-21.3, -18.2, -16.1], "spread": [5.7, 4.7, 3.9]}, "log10_rate_per_site_per_second": {"r²SCAN+rVV10": [-22.2, -19.3, -18.6], "rev-vdW-DF2": [-27.0, -23.1, -21.6], "optB88-vdW": [-21.3, -18.3, -17.5], "spread": [5.7, 4.8, 4.1]}}]}}, "on_the_layer_with_one_molecule_missing": {"the_layer_alone": {"room_above_the_roomiest_site_Å": 3.6, "work_function_eV": 3.14, "dipole_e_Å": -0.61}, "binding": {"value": {"quantity": "adsorption energy of the whole precursor, which is negative where it binds", "eV": {"r²SCAN+rVV10": -1.07, "optB88-vdW": -1.32, "rev-vdW-DF2": -0.9}, "agreement": "The slab's 3 methods with dispersion agree on the sign, and span 0.42 eV, or 39% of r²SCAN+rVV10's value."}, "held_by": "no bond or hydrogen bond, going by distances", "shortest_distances_Å": {"its H to the face's Ti": 2.68}, "height_of_its_Mo_above_the_undisturbed_layer's_highest_heavy_atom_Å": 1.3, "bader_charge_of_the_bound_molecule_e": -0.01}, "reactions": [{"sort": "scission of its Mo–NMe₂ bond", "equation": "Mo(NtBu)₂(NMe₂)₂ → Mo(NtBu)₂(NMe₂)* + NMe₂*"}], "not_searched": ["No attack on the inhibitor was searched, since none of the usual sorts suits it and this precursor.", "The clean face's reaction Mo(NtBu)₂(NMe₂)₂ → C₁₂H₂₉MoN₄* + H*, by C–H scission, with the H going to the face's N wasn't searched here."], "rates": {"celsius": [150, 250, 350], "gas_pressure_Pa": 10, "log10_collisions_with_a_site_per_second": [4.2, 4.1, 4.1], "the_whole_molecule": {"vibrations": "estimated", "entropy_of_adsorption_J_per_mol_K_at_250_C_and_1_bar": -226, "desorption": {"log10_prefactor_per_second_at_250_C": 19.7, "arrhenius_activation_energy_eV_at_250_C": {"r²SCAN+rVV10": 0.95, "rev-vdW-DF2": 0.79, "optB88-vdW": 1.2}, "log10_rate_constant_per_second": {"r²SCAN+rVV10": [8.3, 10.5, 12.0], "rev-vdW-DF2": [10.3, 12.1, "at once"], "optB88-vdW": [5.3, 8.1, 10.0], "spread": [5.0, 4.0, null]}}, "log10_share_of_sites_taken_if_it_did_not_react": {"r²SCAN+rVV10": [-4.2, -6.4, -7.9], "rev-vdW-DF2": [-6.1, -8.0, -9.2], "optB88-vdW": [-1.2, -4.0, -5.9], "spread": [4.9, 4.0, 3.3]}}, "reactions": [{"equation": "Mo(NtBu)₂(NMe₂)₂ → Mo(NtBu)₂(NMe₂)* + NMe₂*"}]}}, "run_times": ["annealing of the layer with the learned potential PET-MAD and D3(BJ), 2 runs (220 to 235 atoms): 536 to 1,223 s each on 16 vCPUs (AMD EPYC, Intel Xeon).", "search for the precursor's poses on the layer with the learned potential PET-MAD and D3(BJ) (282 atoms): 939 s on 32 vCPUs (AMD EPYC).", "search for the precursor's reaction in the layer with the learned potential PET-MAD and D3(BJ) (282 atoms): 3,427 s on 32 vCPUs (Intel Xeon).", "r²SCAN+rVV10 relaxation of a molecule in the DFT code, with the learned potential PET-MAD choosing the steps (47 atoms): 48 s on 16 vCPUs (AMD EPYC).", "r²SCAN+rVV10 single point of a molecule in the DFT code, with a search for lower electronic states (47 atoms): 57 s on 16 vCPUs (AMD EPYC).", "r²SCAN+rVV10 relaxation, with the learned potential PET-MAD choosing the steps, 9 runs (267 to 282 atoms): 234 to 899 s each on 32 vCPUs (AMD EPYC, Intel Xeon).", "anneals by molecular dynamics, and relaxations with a learned potential, and not DFT, 6 runs (267 to 282 atoms): 113 to 263 s each on one shared H100.", "r²SCAN+rVV10 single point, with a search for lower electronic states, 10 runs (267 to 282 atoms): 414 to 3,590 s each on 32 vCPUs (AMD EPYC, Intel Xeon).", "r²SCAN+rVV10 relaxation, with the learned potential PET-MAD choosing the steps, 5 runs (220 to 235 atoms): 79 to 1,495 s each on 16 vCPUs (AMD EPYC, Intel Xeon).", "r²SCAN+rVV10 single point, with a search for lower electronic states, 2 runs (220 to 235 atoms): 1,969 to 3,554 s each on 16 vCPUs (Intel Xeon).", "r²SCAN+rVV10 search for a saddle in the DFT code, with the learned potential PET-MAD choosing the steps, 6 runs (267 to 282 atoms): 438 to 3,962 s each on 32 vCPUs (AMD EPYC, Intel Xeon).", "rev-vdW-DF2 single point, with a search for lower electronic states, 2 runs (220 to 235 atoms): 438 to 1,540 s each on 16 vCPUs (Intel Xeon).", "optB88-vdW single point, with a search for lower electronic states, 2 runs (220 to 235 atoms): 697 to 1,957 s each on 16 vCPUs (AMD EPYC, Intel Xeon).", "rev-vdW-DF2 single point of a molecule in the DFT code, with a search for lower electronic states (47 atoms): 36 s on 16 vCPUs (AMD EPYC).", "optB88-vdW single point of a molecule in the DFT code, with a search for lower electronic states (47 atoms): 43 s on 16 vCPUs (AMD EPYC).", "rev-vdW-DF2 single point, with a search for lower electronic states, 6 runs (267 to 282 atoms): 289 to 1,209 s each on 32 vCPUs (AMD EPYC, Intel Xeon).", "optB88-vdW single point, with a search for lower electronic states, 6 runs (267 to 282 atoms): 456 to 1,152 s each on 32 vCPUs (Intel Xeon).", "search for the precursor's poses on the layer with the learned potential PET-MAD and D3(BJ) (267 atoms): 3,062 s on 16 vCPUs (AMD EPYC).", "search for the precursor's reaction in the layer with the learned potential PET-MAD and D3(BJ) (267 atoms): 8,342 s on 16 vCPUs (AMD EPYC)."]}